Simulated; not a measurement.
{"formula": "Ti5InSb2", "space_group": "I4/mcm", "property": "orbital make-up of the electronic states", "method": {"name": "r²SCAN, with Löwdin's projections of the states", "program": "our DFT code", "known_error": "In our tests on 61 crystals, our DFT code and VASP agreed within 0.05 eV on a centre and 1 point on a share nine times in ten, but another choice of orbitals often changes a share by 10 to 60% of itself, and typically moves a centre by 0.1 eV, or by 0.3 for an early metal's d and 0.7 for a metal's p."}, "notes": ["Our DFT code projects the states on free atoms' orbitals, made orthogonal by Löwdin's method, and our own script averages over energy, so counts and shares are approximate.", "A shell's centre is the mean energy of the middle 80% of its filled states, over all its element's atoms, and its marks are the means around their 10% and 90% points. Its count includes its share of the bonds, so a formally empty shell has one too.", "Energies are from the Fermi level, and states are counted down to −17 eV. A shell may have gaps between its marks, so its centre is a mean and needn't be a level. Weight in a distant band can pull a mark far out, and the centre too.", "Densities of states are of both spins, and are converged to about 5%, except beside narrow peaks and in dips. Those at the Fermi level are averaged over about 0.1 eV, so beside a steep edge they take in its tail.", "The rest of the states lies in shells that aren't named, such as most elements' outer s, or in no orbital, as between the atoms. Most metals' empty p shells aren't projected on, so their neighbours' counts and shares take in part of that weight.", "These states are calculated without spin–orbit coupling, which would split In 5p and Sb 5p."], "values": {"filled_shells": {"Ti 3d": {"electrons_per_atom": 3.0, "centre_eV": -1.4, "lower_mark_eV": -4.3, "upper_mark_eV": -0.3}, "In 5s": {"electrons_per_atom": 1.1, "centre_eV": -6.48, "lower_mark_eV": -8.3, "upper_mark_eV": -2.8}, "In 5p": {"electrons_per_atom": 2.7, "centre_eV": -2.85, "lower_mark_eV": -6.8, "upper_mark_eV": -1.0}, "Sb 5s": {"electrons_per_atom": 1.5, "centre_eV": -10.46, "lower_mark_eV": -11.2, "upper_mark_eV": -8.1}, "Sb 5p": {"electrons_per_atom": 3.8, "centre_eV": -3.84, "lower_mark_eV": -5.4, "upper_mark_eV": -2.3}}, "states_at_the_fermi_level_per_eV_per_atom": 0.69, "mean_states_per_eV_per_atom_in_ranges_from_the_fermi_level": {"−1.5 to 0 eV": 0.97, "−0.3 to 0 eV": 0.62, "0 to 0.3 eV": 1.0, "0 to 1.5 eV": 0.97}, "shares_at_the_fermi_level_percent": {"Ti 3d": 90, "In 5p": 2, "Sb 5p": 2, "the rest": 6}, "states_at_the_fermi_level_per_eV_per_atom_of_its_element": {"Ti 3d": 1.0, "In 5s": 0.003, "In 5p": 0.11, "Sb 5s": 0.006, "Sb 5p": 0.044}}, "structure": {"cell": {"a": 10.531, "c": 5.373}, "sites": [["Ti", "4b", 0, 0.5, 0.25], ["Ti", "16k", 0.078, 0.2298, 0], ["In", "4a", 0, 0, 0.25], ["Sb", "8h", 0.1635, 0.6635, 0]], "relaxed_in": "r²SCAN", "starting_structure": "a calculated one from the Open Quantum Materials Database"}, "ground_state": {"method": "r²SCAN", "program": "our DFT code", "energy_above_hull_meV_per_atom": 0, "magnetic_order": "none"}, "notes_on_the_results": {"notes": ["Within 1.5 eV of the Fermi level the density of states, per eV and atom and averaged over about 0.1 eV, is highest (1.51) at the upper end of that range. Within 1.5 eV of the Fermi level it is lowest (0.56) at −1.45 eV."]}, "run_times": {"this_property": ["Our DFT code, r²SCAN single point with density of states (16 atoms, 8×8×8 k-mesh, 14×14×14 k-mesh for the density of states): 71 s on 16 vCPUs (AMD EPYC)."]}}